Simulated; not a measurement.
{"material": "HfO2 with La on 6.25% of the cation sites and V on 6.25% of the cation sites, stress-free", "wanted": "its permittivity, stiffness and piezoelectric constants", "series": ["HfO2 with 2 La on cation sites and 2 X on cation sites, in a cell of 32 formula units, stress-free: the element X changes", "Fluorite oxides with 2 La on cation sites and 2 V on cation sites, in a cell of 32 formula units, stress-free: the host changes", "HfO2 with 2 X on cation sites and 2 V on cation sites, in a cell of 32 formula units, stress-free: the element X changes", "HfO2 with n La on cation sites and n V on cation sites, in a cell of 32 formula units, stress-free: the number n changes"], "method": "Plane-wave PAW DFT in our DFT code, at 0 K, in a neutral periodic cell of 32 formula units, Hf28La2V2O64, with a smooth cutoff centred at 570 eV (510 in HSE06). Structures were searched with the learned potential PET-MAD, and relaxed on the forces of r²SCAN+rVV10. The cations are in one fixed quasi-random arrangement. The search for the tetragonal phase leans against forms in which Hf and Zr lose their eighth bond, so such a form can lie lower. The cell's edges are relaxed and its angles held, but for the monoclinic one. Values in r²SCAN, PBEsol, LDA and HSE06 are each relaxed again in that functional, on its own lattice. Gaps are between the last filled and the first empty level on four k-points that include Γ, after a search for lower electronic states. Optical permittivities and Born charges are by perturbation theory, on k-points that our DFT code refines. The ions' harmonic response, the stiffness and the Berry phases are by finite differences on the k-point (¼, ¼, ¼), and in HSE06 on those four points.", "definitions": "Permittivities are relative and at fixed strain, stiffnesses are at fixed field, and piezoelectric constants are the proper ones. All are those of one domain, with no part from moving walls, hopping defects or a change of phase. Axes 1, 2 and 3 are x, y and z, which lie along or near each cell's a, b and c. In the polar phase a is the long axis, and c points along the polarisation as counted from the fluorite structure. The tetragonal phase has a cell like the fluorite's, and its fourfold axis is that of its largest shift, which is usually a. d33f is along c, with the plane across it clamped. A mean is a third of the trace. The effective polar frequency is that at which one vibration with all the Born charges' strength would give the ions' part of the permittivity. The shifts are means along axis 3, for a field or a strain along it, and linearity is tested only there. Coordinations are Hoppe's effective ones.", "known_errors": ["Mean errors of r²SCAN+rVV10 against measurements at room temperature, with marks that were set beforehand: monoclinic and polar fluorites' static permittivity, 17% on 4 values (mark 25%); bulk yttria-stabilised zirconia's static permittivity, 21% on 4 values (mark 20%) and 44% on 1 change with doping, which misses; doped tetragonal and cubic films' static permittivity, 41% on 6 values (mark 25%), which misses; yttria-stabilised zirconia's optical permittivity, 9% on 1 value (mark 10%).", "For HfO2 and its alloys alone, the sizes were off by these amounts: static permittivity −31 to +145% (8 values).", "For ZrO2 and its alloys alone, the sizes were off by these amounts: static permittivity −11 to +27% (6 values); optical permittivity +9% (1 value).", "Laboratories differ by up to about half on these permittivities. Stiffnesses, piezoelectric constants, strained films and uncompensated vacancies weren't checked against measurements.", "Against denser k-meshes, in one or two doped cells, the semilocal permittivities, stiffnesses and e33 moved by 0.2% at most, and the shears' e by under 2%, but the one k-point splits tetragonal HfO2's two equal principal values by up to 6%.", "In 16 polar cells VASP, along our DFT code's patterns of shifts, differed on average by 2.9% in the ions' part of ε33, 3.7% in e33 and 0.6% in C33.", "In 3 doped hafnias, the standard deviation between two or three quasi-random arrangements was 0 to 2% in the monoclinic phase's mean static permittivity, 1 to 5% in the polar one's, 18 to 39% in the tetragonal one's and 7 to 43% in e33.", "In 5 doped zirconias, the standard deviation between two or three quasi-random arrangements was 0 to 1% in the monoclinic phase's mean static permittivity, 1 to 10% in the polar one's, 2 to 7% in the tetragonal one's and 3 to 32% in e33."], "doubts": ["Some of these results are doubtful; see the notes after them."], "phases": {"polar orthorhombic (Pca2₁)": {"mean_static_permittivity": {"r²SCAN+rVV10": 29.6, "r²SCAN": 31.6, "PBEsol": 29.0, "LDA": 28.5, "HSE06": 28.6}, "static_permittivity_11_22_33": {"r²SCAN+rVV10": [28.4, 27.9, 32.4], "r²SCAN": [30.8, 29.4, 34.5], "PBEsol": [26.4, 29.4, 31.3], "LDA": [25.8, 28.3, 31.2], "HSE06": [24.7, 28.6, 32.5]}, "mean_optical_permittivity": {"r²SCAN+rVV10": 4.93, "r²SCAN": 4.88, "PBEsol": 5.37, "LDA": 5.43, "HSE06": 4.5}, "e33_C_per_m2": {"r²SCAN+rVV10": -1.33, "r²SCAN": -0.82, "PBEsol": -1.32, "LDA": -1.91, "HSE06": -0.76}, "e31_C_per_m2": {"r²SCAN+rVV10": -1.93, "r²SCAN": -1.98, "PBEsol": -1.7, "LDA": -1.68, "HSE06": -1.67}, "e32_C_per_m2": {"r²SCAN+rVV10": -1.51, "r²SCAN": -1.33, "PBEsol": -1.37, "LDA": -1.46, "HSE06": -1.24}, "e15_C_per_m2": {"r²SCAN+rVV10": 0.42, "r²SCAN": 0.68, "PBEsol": 0.25, "LDA": 0.27, "HSE06": 0.41}, "e24_C_per_m2": {"r²SCAN+rVV10": 0.87, "r²SCAN": 0.86, "PBEsol": 0.86, "LDA": 0.97, "HSE06": 0.8}, "d33_pm_per_V": {"r²SCAN+rVV10": -1.7, "r²SCAN": 0.5, "PBEsol": -2.0, "LDA": -4.2, "HSE06": 0.1}, "d31_pm_per_V": {"r²SCAN+rVV10": -5.4, "r²SCAN": -7.7, "PBEsol": -4.7, "LDA": -3.5, "HSE06": -6.4}, "d32_pm_per_V": {"r²SCAN+rVV10": -1.6, "r²SCAN": -1.1, "PBEsol": -1.7, "LDA": -1.2, "HSE06": -1.7}, "d15_pm_per_V": {"r²SCAN+rVV10": 8.3, "r²SCAN": 21.3, "PBEsol": 4.9, "LDA": 4.3, "HSE06": 15.2}, "d24_pm_per_V": {"r²SCAN+rVV10": 11.7, "r²SCAN": 12.0, "PBEsol": 12.5, "LDA": 13.6, "HSE06": 11.9}, "d33f_pm_per_V": {"r²SCAN+rVV10": -3.76, "r²SCAN": -2.32, "PBEsol": -3.8, "LDA": -5.5, "HSE06": -2.04}, "C11_C22_C33_GPa": {"r²SCAN+rVV10": [311, 364, 376], "r²SCAN": [283, 357, 374], "PBEsol": [298, 347, 360], "LDA": [332, 369, 370], "HSE06": [256, 355, 378]}, "C23_C13_C12_GPa": {"r²SCAN+rVV10": [130, 101, 120], "r²SCAN": [128, 92, 108], "PBEsol": [125, 99, 116], "LDA": [133, 110, 134], "HSE06": [125, 79, 96]}, "C44_C55_C66_GPa": {"r²SCAN+rVV10": [76, 62, 87], "r²SCAN": [73, 50, 70], "PBEsol": [71, 59, 84], "LDA": [74, 67, 96], "HSE06": [72, 41, 71]}, "Hill_bulk_and_shear_moduli_GPa": {"r²SCAN+rVV10": [193, 88], "r²SCAN": [182, 78], "PBEsol": [185, 84], "LDA": [200, 91], "HSE06": [172, 75]}, "gap_eV": {"r²SCAN+rVV10": 2.03, "r²SCAN": 2.09, "PBEsol": 1.78, "LDA": 1.72, "HSE06": 3.47}, "lattice_constants_A": {"r²SCAN+rVV10": [5.29, 5.044, 5.085], "r²SCAN": [5.314, 5.058, 5.099], "PBEsol": [5.285, 5.042, 5.082], "LDA": [5.229, 5.0, 5.038], "HSE06": [5.319, 5.061, 5.1]}, "what_explains_them_in_r²SCAN+rVV10": {"volume_per_cation_site_A3": 33.92, "density_g_per_cm3": 9.793, "by_element": {"La": {"coordination": 6.8, "bond_A": 2.374, "bader_charge_e": 2.15, "mean_born_charge_e": 4.36, "shift_against_O_pm_per_MV_per_cm": 2.05, "shift_against_O_pm_per_percent_of_strain": -2.0}, "Hf": {"coordination": 6.5, "bond_A": 2.125, "bader_charge_e": 2.73, "mean_born_charge_e": 5.23, "shift_against_O_pm_per_MV_per_cm": 2.27, "shift_against_O_pm_per_percent_of_strain": -1.06}, "V": {"coordination": 4.4, "bond_A": 1.82, "bader_charge_e": 2.35, "mean_born_charge_e": 5.4, "shift_against_O_pm_per_MV_per_cm": 3.64, "shift_against_O_pm_per_percent_of_strain": -0.38}, "O": {"coordination": 3.1, "bond_A": 2.099, "bader_charge_e": -1.33, "mean_born_charge_e": -2.59}}, "largest_shear_stress_that_the_held_shape_leaves_GPa": 1.4, "anions'_mean_polar_shift_A": 0.242, "effective_polar_frequency_per_cm": 255, "ions'_part_of_the_permittivity_33": {"linear": 27.5, "between fields of ±1 MV/cm": 51.2}, "with_the_ions_clamped": {"e33_C_per_m2": 0.58, "C33_GPa": 445}, "ions'_part_of_e33_C_per_m2": {"linear": -1.91, "between strains of ±0.5%": -1.91}}}, "tetragonal (P4₂/nmc)": {"mean_static_permittivity": {"r²SCAN+rVV10": 37.9, "r²SCAN": 41.3, "PBEsol": 38.8, "LDA": 33.0, "HSE06": 39.1}, "static_permittivity's_principal_values": {"r²SCAN+rVV10": [22.5, 42.4, 48.7], "r²SCAN": [22.3, 49.0, 52.7], "PBEsol": [25.4, 41.8, 49.3], "LDA": [24.5, 34.8, 39.7], "HSE06": [22.1, 45.4, 49.6]}, "mean_optical_permittivity": {"r²SCAN+rVV10": 4.86, "r²SCAN": 4.81, "PBEsol": 5.29, "LDA": 5.34, "HSE06": 4.48}, "gap_eV": {"r²SCAN+rVV10": 2.6, "r²SCAN": 2.68, "PBEsol": 2.32, "LDA": 2.23, "HSE06": 4.11}, "lattice_constants_A": {"r²SCAN+rVV10": [5.196, 5.112, 5.082], "r²SCAN": [5.244, 5.115, 5.093], "PBEsol": [5.187, 5.11, 5.08], "LDA": [5.125, 5.07, 5.04], "HSE06": [5.235, 5.118, 5.095]}, "share_of_Hf_and_Zr_with_eight_bonds_of_those_that_vacancies_allow": {"r²SCAN+rVV10": 0.57, "r²SCAN": 0.5, "PBEsol": 0.54, "LDA": 0.54, "HSE06": 0.5}, "no_value": {"r²SCAN+rVV10": "It's unstable against some strain, so nothing that rests on its stiffness is given."}, "what_explains_them_in_r²SCAN+rVV10": {"volume_per_cation_site_A3": 33.75, "density_g_per_cm3": 9.843, "by_element": {"La": {"coordination": 7.7, "bond_A": 2.417, "bader_charge_e": 2.16, "mean_born_charge_e": 4.31, "shift_against_O_pm_per_MV_per_cm": 1.89}, "Hf": {"coordination": 6.5, "bond_A": 2.132, "bader_charge_e": 2.73, "mean_born_charge_e": 5.29, "shift_against_O_pm_per_MV_per_cm": 2.65}, "V": {"coordination": 4.0, "bond_A": 1.742, "bader_charge_e": 2.32, "mean_born_charge_e": 4.85, "shift_against_O_pm_per_MV_per_cm": 0.85}, "O": {"coordination": 3.0, "bond_A": 2.09, "bader_charge_e": -1.34, "mean_born_charge_e": -2.6}}, "largest_shear_stress_that_the_held_shape_leaves_GPa": 0.9, "anions'_mean_tetragonal_shift_along_a_b_c_A": [0.27, 0.13, 0.05], "effective_polar_frequency_per_cm": 219, "ions'_part_of_the_permittivity_33": {"linear": 41.7, "between fields of ±1 MV/cm": 60.3}}}, "monoclinic (P2₁/c)": {"mean_static_permittivity": {"r²SCAN+rVV10": 20.6, "r²SCAN": 21.2, "PBEsol": 21.5, "LDA": 20.9, "HSE06": 20.6}, "static_permittivity's_principal_values": {"r²SCAN+rVV10": [15.9, 21.7, 24.3], "r²SCAN": [16.1, 22.2, 25.2], "PBEsol": [16.7, 22.5, 25.4], "LDA": [16.3, 22.1, 24.2], "HSE06": [15.5, 21.5, 24.8]}, "mean_optical_permittivity": {"r²SCAN+rVV10": 4.78, "r²SCAN": 4.73, "PBEsol": 5.21, "LDA": 5.28, "HSE06": 4.37}, "Hill_bulk_and_shear_moduli_GPa": {"r²SCAN+rVV10": [193, 78]}, "gap_eV": {"r²SCAN+rVV10": 2.2, "r²SCAN": 2.24, "PBEsol": 1.89, "LDA": 1.84, "HSE06": 3.61}, "lattice_constants_A": {"r²SCAN+rVV10": [5.358, 5.119, 5.165], "r²SCAN": [5.385, 5.138, 5.167], "PBEsol": [5.345, 5.117, 5.172], "LDA": [5.28, 5.068, 5.141], "HSE06": [5.391, 5.147, 5.163]}, "what_explains_them_in_r²SCAN+rVV10": {"angles_deg": [90.0, 90.0, 98.3], "volume_per_cation_site_A3": 35.04, "density_g_per_cm3": 9.479, "by_element": {"La": {"coordination": 6.5, "bond_A": 2.354, "bader_charge_e": 2.14, "mean_born_charge_e": 4.34, "shift_against_O_pm_per_MV_per_cm": 0.63}, "Hf": {"coordination": 6.5, "bond_A": 2.119, "bader_charge_e": 2.72, "mean_born_charge_e": 5.2, "shift_against_O_pm_per_MV_per_cm": 0.63}, "V": {"coordination": 4.3, "bond_A": 1.816, "bader_charge_e": 2.36, "mean_born_charge_e": 5.43, "shift_against_O_pm_per_MV_per_cm": 0.82}, "O": {"coordination": 3.1, "bond_A": 2.093, "bader_charge_e": -1.33, "mean_born_charge_e": -2.58}}, "largest_shear_stress_that_the_held_shape_leaves_GPa": 2.6, "effective_polar_frequency_per_cm": 316, "ions'_part_of_the_permittivity_33": {"linear": 16.8, "between fields of ±1 MV/cm": 16.8}}}}, "changes": {"from": "HfO2, stress-free", "the polar phase's mean static permittivity": {"r²SCAN+rVV10": 8.7, "r²SCAN": 10.0, "PBEsol": 6.7, "LDA": 7.4, "HSE06": 7.8, "methods_agree_on_the_sign": "yes"}, "the polar phase's e33, in C/m²": {"r²SCAN+rVV10": 0.07, "r²SCAN": 0.45, "PBEsol": 0.02, "LDA": -0.44, "HSE06": 0.54, "methods_agree_on_the_sign": "no"}, "the polar phase's d33 with its plane clamped, in pm/V": {"r²SCAN+rVV10": -0.34, "r²SCAN": 0.78, "PBEsol": -0.38, "LDA": -1.86, "HSE06": 1.07, "methods_agree_on_the_sign": "no"}, "the tetragonal phase's mean static permittivity": {"r²SCAN+rVV10": -41.7, "r²SCAN": -80.8, "PBEsol": -46.6, "LDA": -23.2, "HSE06": -42.2, "methods_agree_on_the_sign": "yes"}, "the monoclinic phase's mean static permittivity": {"r²SCAN+rVV10": 3.3, "r²SCAN": 3.6, "PBEsol": 3.3, "LDA": 3.4, "HSE06": 3.6, "methods_agree_on_the_sign": "yes"}}, "r²SCAN+rVV10_structure_of_the_polar_phase": {"cell_A": [[10.581, 0.0, 0.0], [0.0, 10.088, 0.0], [0.0, 0.0, 10.169]], "fractional_positions": {"La": "0.9911 0.9991 0.9952; 0.4928 0.4963 0.5008", "Hf": "0.9834 0.9934 0.4988; 0.0158 0.7543 0.7443; 0.0139 0.7559 0.2517; 0.9836 0.4912 0.9984; 0.9850 0.4934 0.4975; 0.0143 0.2616 0.7457; 0.0140 0.2608 0.2550; 0.7624 0.9886 0.7487; 0.7682 0.9857 0.2465; 0.7348 0.7548 0.0042; 0.7302 0.7702 0.5021; 0.7628 0.4909 0.2469; 0.7319 0.2627 0.9941; 0.7380 0.2590 0.5058; 0.4816 0.9848 0.9961; 0.4837 0.0000 0.5047; 0.4977 0.7560 0.7483; 0.5156 0.7609 0.2462; 0.4814 0.4816 0.0123; 0.5101 0.2542 0.7554; 0.2601 0.9926 0.7504; 0.2595 0.9975 0.2450; 0.2326 0.7496 0.9992; 0.2321 0.7627 0.4962; 0.2650 0.4889 0.7564; 0.2634 0.4917 0.2528; 0.2352 0.2617 0.0110; 0.2335 0.2627 0.5054", "V": "0.7823 0.5025 0.7376; 0.5433 0.2346 0.2467", "O": "0.8553 0.8402 0.8641; 0.8816 0.8565 0.6216; 0.8650 0.8561 0.3750; 0.8702 0.8421 0.1302; 0.9351 0.5796 0.8076; 0.8141 0.5912 0.5851; 0.9257 0.5922 0.3238; 0.8162 0.5859 0.0699; 0.8491 0.3670 0.8630; 0.8920 0.3561 0.6163; 0.8563 0.3590 0.3727; 0.8881 0.3544 0.1196; 0.9153 0.1025 0.8022; 0.8129 0.0891 0.5647; 0.9288 0.0925 0.3225; 0.8041 0.0996 0.0823; 0.6094 0.8663 0.8725; 0.6294 0.9147 0.6211; 0.6141 0.8954 0.3733; 0.6325 0.8959 0.1199; 0.6947 0.6117 0.8209; 0.5792 0.6821 0.5886; 0.6739 0.6474 0.3383; 0.5729 0.6521 0.0788; 0.5921 0.3684 0.8925; 0.6617 0.3892 0.6522; 0.6122 0.3679 0.3590; 0.6372 0.3872 0.1269; 0.6681 0.1383 0.8380; 0.5662 0.1719 0.5710; 0.6788 0.1516 0.3202; 0.5637 0.1572 0.0921; 0.3596 0.8571 0.8763; 0.3836 0.8648 0.6253; 0.3626 0.8782 0.3745; 0.3888 0.8541 0.1223; 0.4352 0.5892 0.8306; 0.3125 0.6131 0.5967; 0.4164 0.6106 0.3114; 0.3147 0.5854 0.0694; 0.3565 0.3579 0.8857; 0.3749 0.3482 0.6412; 0.3414 0.3720 0.3868; 0.3884 0.3499 0.1405; 0.4265 0.0886 0.8248; 0.3195 0.0944 0.5738; 0.4399 0.1224 0.3176; 0.3212 0.0870 0.0698; 0.1227 0.8785 0.8615; 0.1326 0.8946 0.6199; 0.1094 0.8955 0.3725; 0.1456 0.8790 0.1322; 0.1721 0.6456 0.8308; 0.0625 0.6628 0.5674; 0.1741 0.6563 0.3289; 0.0604 0.6597 0.0710; 0.1086 0.3839 0.8806; 0.1337 0.4000 0.6281; 0.1045 0.3915 0.3787; 0.1323 0.4031 0.1279; 0.1708 0.1487 0.8361; 0.0675 0.1579 0.5763; 0.1828 0.1562 0.3332; 0.0858 0.1655 0.0989"}}, "notes_on_the_results": {"doubts": ["The polar phase's softest strain has a modulus of 59 GPa in r²SCAN+rVV10, 41 GPa in r²SCAN, 57 GPa in PBEsol, 66 GPa in LDA and 34 GPa in HSE06, so the constants d that involve it are uncertain.", "The polar phase's ions don't respond linearly to fields of ±1 MV/cm in r²SCAN+rVV10, so its linear values may hold only for much smaller ones.", "The methods disagree widely on the polar phase's e33, in C/m²: from -1.91 to -0.76.", "In every method the tetragonal cell has distorted with the cell's own period, and only 50 to 57% of the Hf and Zr that could have eight bonds keep them. That can halve its permittivity.", "In r²SCAN+rVV10 the tetragonal cell would deform if it were wholly free, so its permittivity is only that of a held cell. The other methods weren't tested for that.", "The tetragonal phase's ions don't respond linearly to fields of ±1 MV/cm in r²SCAN+rVV10, so its linear values may hold only for much smaller ones."]}, "run_times": ["one phase's search with PET-MAD, and its r²SCAN+rVV10 relaxations in our DFT code, 6 runs (96 atoms): 163 to 680 s each on 8 vCPUs (AMD EPYC, Intel Xeon).", "r²SCAN+rVV10 relaxations and responses to fields and strains, for 3 phases, in our DFT code (96 atoms): 4,621 s on 16 vCPUs (AMD EPYC).", "the phases relaxed again in r²SCAN, in our DFT code, with steps from PET-MAD (96 atoms): 225 s on 8 vCPUs (AMD EPYC).", "r²SCAN relaxations and responses to fields and strains, for 3 phases, in our DFT code (96 atoms): 2,438 s on 16 vCPUs (AMD EPYC).", "the phases relaxed again in PBEsol, in our DFT code, with steps from PET-MAD (96 atoms): 127 s on 8 vCPUs (Intel Xeon).", "PBEsol relaxations and responses to fields and strains, for 3 phases, in our DFT code (96 atoms): 1,605 s on 16 vCPUs (AMD EPYC).", "the phases relaxed again in LDA, in our DFT code, with steps from PET-MAD (96 atoms): 171 s on 8 vCPUs (Intel Xeon).", "LDA relaxations and responses to fields and strains, for 3 phases, in our DFT code (96 atoms): 4,059 s on 16 vCPUs (Intel Xeon).", "HSE06 relaxations and responses to fields and strains, for 3 phases, in our DFT code (96 atoms): 574 s on one H100."]}